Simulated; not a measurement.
{"formula": "Cu3VO6", "space_group": "Cmc2_1", "property": "magnetic ground state among collinear orders", "method": {"name": "r²SCAN", "program": "dft", "known_error": "On insulators without a U in our tests, it told rightly whether a magnet has a net moment or is an antiferromagnet in 124 of 135, missed measured ordered moments by 0.4 μB on average, and gave an order to 9 of 22 that really have none. Its competing phases and elements may have used one too. Put on one zero, their energies agreed within 0.13 meV per atom in nine of ten, but about one magnetic run in fifty ended in another state."}, "notes": ["The moments are spins alone, and a site's is that within a sphere whose radius is about 0.4 of its atom's shortest bond.", "A label such as Cu2 counts that element's sites, in the structure's order."], "caution": "Some of these results are doubtful; see the notes after them.", "structure": {"cell": {"a": 7.934, "b": 11.853, "c": 5.303}, "sites": [["Cu", "4a", 0, 0.0074, 0], ["Cu", "8b", 0.181, 0.3916, 0.13], ["V", "4a", 0, 0.3018, 0.5988], ["O", "4a", 0, 0.3374, 0.9235], ["O", "4a", 0, 0.4192, 0.3877], ["O", "8b", 0.1581, 0.0036, 0.7493], ["O", "8b", 0.1693, 0.2247, 0.5321]], "relaxed_in": "r²SCAN", "starting_structure": "a calculated one from the Alexandria database"}, "values": {"magnetic_order": "antiferromagnetic", "kind_of_order_is_decided_in_this_method": true, "net_moment_μB_per_formula_unit": 0.0, "site_moments_μB": {"Cu2": [0.64, -0.64], "O1": [0.12, -0.12], "O2": [0.1, -0.1], "O3": [0.1, -0.1], "O4": [0.04, -0.04]}, "list_of_orders": [{"order": "the ground state's order (spins opposed in none of the Cu2–Cu2 pairs at 2.87 Å, none at 3.67 Å, all at 4.45 Å and half at 6.04 Å)", "energy_meV_per_magnetic_atom": -1.3}, {"order": "spins opposed in none of the Cu2–Cu2 pairs at 2.87 Å, all at 3.67 Å, all at 4.45 Å and none at 6.04 Å", "energy_meV_per_magnetic_atom": -0.2}, {"order": "spins opposed in none of the Cu2–Cu2 pairs at 2.87 Å, half at 3.67 Å, half at 4.45 Å and half at 6.04 Å", "energy_meV_per_magnetic_atom": 0.0}, {"order": "parallel spins", "energy_meV_per_magnetic_atom": 0}, {"order": "spins opposed in all of the Cu2–Cu2 pairs at 2.87 Å, all at 3.67 Å, all at 4.45 Å and half at 6.04 Å", "energy_meV_per_magnetic_atom": 2.2}]}, "ground_state": {"method": "r²SCAN", "program": "dft", "energy_above_hull_meV_per_atom": 64}, "notes_on_the_results": {"notes": ["By their coarse meshes of k-points, the list's energies can be several meV off.", "Spins are parallel out to 3.69 Å, and opposed in all of the Cu2–Cu2 pairs at 4.42 Å and in none at 4.68 Å. The spins form (010) layers 2.6 to 3.4 Å apart, two up and two down.", "This is the lowest state found from 15 collinear starts. The list's distances and energies, per magnetic atom, are from rougher runs with fewer k-points, on the structure relaxed from parallel spins. With the two compared states relaxed and with the full k-points, this state lies 2.3 meV per magnetic atom below parallel spins. The list leaves out further states, from 0.0 up. The atoms that count as magnetic here are 2/3 of the Cu.", "Without a U, the gap in r²SCAN of a compound with moments on an open d shell can be several times too narrow."]}}